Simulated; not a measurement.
{"formula": "NaAgF4", "space_group": "I4/mcm", "property": "infrared spectrum", "method": {"name": "r²SCAN, from the harmonic vibrations at Γ and the Born charges", "program": "dft", "known_error": "In our tests of r²SCAN on 200 measured infrared and Raman lines of 41 crystals, half of the frequencies were within 1.6% and nine in ten within 7%, soft ones worst, but no intensity was compared with a measurement."}, "notes": ["By symmetry, the optical modes are 2A1g + B1g + 2B2g + 4Eg, seen in Raman spectra alone; 3A2u + 5Eu, seen in infrared spectra alone; and A1u + 2A2g + 3B1u + B2u, seen in neither.", "Only a few kinds of bond are examined in naming a mode's motion, so it may also stretch others.", "The lines are at their harmonic, transverse frequencies. Stability away from Γ wasn't calculated. Intensities are areas, averaged over directions and for a mole of the formula as it's written. A relative one has the largest as 100, and is null where symmetry forbids the line. Brackets give the direction of the field that is absorbed. Only the main shares of the kinetic energy are given.", "The remaining notes are on the crystal's structure and ground state.", "In our tests on oxides and fluorides of Cu or Ag that is beyond divalent, the gap in r²SCAN was typically 45 to 65% narrower than HSE06's, which may itself be too wide."], "values": {"infrared_active_lines": 8, "strongest_line_cm-1": 571, "its_intensity_km_per_mol": 318, "total_intensity_km_per_mol": 908, "highest_polar_longitudinal_frequency_cm-1": 621, "lines": [{"frequency_cm-1": 63, "symmetry": "B1u", "relative_intensity": null, "raman_active": false, "kinetic_energy": "Ag 60%, F 40%", "motion": "shifts AgF₄ groups"}, {"frequency_cm-1": 92, "symmetry": "Eg", "relative_intensity": null, "raman_active": true, "kinetic_energy": "F 99%", "motion": "turns AgF₄ groups"}, {"frequency_cm-1": 118, "symmetry": "Eu (⊥ c)", "relative_intensity": 9, "raman_active": false, "kinetic_energy": "Ag 76%, F 23%", "motion": "shifts AgF₄ groups"}, {"frequency_cm-1": 129, "symmetry": "B1g", "relative_intensity": null, "raman_active": true, "kinetic_energy": "F 100%", "motion": "turns AgF₄ groups"}, {"frequency_cm-1": 160, "symmetry": "Eu (⊥ c)", "relative_intensity": 15, "raman_active": false, "kinetic_energy": "Na 79%, Ag 18%"}, {"frequency_cm-1": 161, "symmetry": "A2g", "relative_intensity": null, "raman_active": false, "kinetic_energy": "Na 90%"}, {"frequency_cm-1": 172, "symmetry": "Eg", "relative_intensity": null, "raman_active": true, "kinetic_energy": "F 100%", "motion": "turns AgF₄ groups"}, {"frequency_cm-1": 185, "symmetry": "Eg", "relative_intensity": null, "raman_active": true, "kinetic_energy": "Na 99%"}, {"frequency_cm-1": 186, "symmetry": "A2u (∥ c)", "relative_intensity": 34, "raman_active": false, "kinetic_energy": "Na 89%"}, {"frequency_cm-1": 194, "symmetry": "B2u", "relative_intensity": null, "raman_active": false, "kinetic_energy": "F 100%", "motion": "bends AgF₄ groups"}, {"frequency_cm-1": 220, "symmetry": "A2u (∥ c)", "relative_intensity": 2, "raman_active": false, "kinetic_energy": "F 88%", "motion": "bends AgF₄ groups"}, {"frequency_cm-1": 226, "symmetry": "A2g", "relative_intensity": null, "raman_active": false, "kinetic_energy": "F 90%", "motion": "turns AgF₄ groups"}, {"frequency_cm-1": 238, "symmetry": "B2g", "relative_intensity": null, "raman_active": true, "kinetic_energy": "F 100%", "motion": "bends AgF₄ groups"}, {"frequency_cm-1": 240, "symmetry": "A1g", "relative_intensity": null, "raman_active": true, "kinetic_energy": "F 100%", "motion": "bends AgF₄ groups"}, {"frequency_cm-1": 247, "symmetry": "Eu (⊥ c)", "relative_intensity": 36, "raman_active": false, "kinetic_energy": "F 79%, Ag 17%", "motion": "bends AgF₄ groups"}, {"frequency_cm-1": 264, "symmetry": "B1u", "relative_intensity": null, "raman_active": false, "kinetic_energy": "F 87%", "motion": "bends AgF₄ groups"}, {"frequency_cm-1": 267, "symmetry": "A1u", "relative_intensity": null, "raman_active": false, "kinetic_energy": "F 100%", "motion": "bends AgF₄ groups"}, {"frequency_cm-1": 274, "symmetry": "Eu (⊥ c)", "relative_intensity": 23, "raman_active": false, "kinetic_energy": "F 86%", "motion": "bends AgF₄ groups"}, {"frequency_cm-1": 485, "symmetry": "Eg", "relative_intensity": null, "raman_active": true, "kinetic_energy": "F 100%", "motion": "stretches Ag–F antisymmetrically"}, {"frequency_cm-1": 519, "symmetry": "A1g", "relative_intensity": null, "raman_active": true, "kinetic_energy": "F 100%", "motion": "stretches Ag–F symmetrically"}, {"frequency_cm-1": 531, "symmetry": "B2g", "relative_intensity": null, "raman_active": true, "kinetic_energy": "F 100%", "motion": "stretches Ag–F symmetrically"}, {"frequency_cm-1": 569, "symmetry": "B1u", "relative_intensity": null, "raman_active": false, "kinetic_energy": "F 74%, Ag 26%", "motion": "stretches Ag–F antisymmetrically"}, {"frequency_cm-1": 571, "symmetry": "Eu (⊥ c)", "relative_intensity": 100, "raman_active": false, "kinetic_energy": "F 72%, Ag 28%", "motion": "stretches Ag–F antisymmetrically"}, {"frequency_cm-1": 578, "symmetry": "A2u (∥ c)", "relative_intensity": 66, "raman_active": false, "kinetic_energy": "F 70%, Ag 30%", "motion": "stretches Ag–F antisymmetrically"}]}, "structure": {"cell": {"a": 5.498, "c": 10.462}, "sites": [["Na", "4a", 0, 0, 0.25], ["Ag", "4d", 0, 0.5, 0], ["F", "16l", 0.1791, 0.6791, 0.1273]], "relaxed_in": "r²SCAN", "starting_structure": "a measured one from the Crystallography Open Database"}, "ground_state": {"method": "r²SCAN", "program": "dft", "energy_above_hull_meV_per_atom": 0, "magnetic_order": "none"}, "notes_on_the_results": {"notes": ["The Born charges, as means over directions and each element's atoms, are 1.24 for Na, 2.20 for Ag and −0.86 for F. A line's dipole needn't follow from the mean Born charges, since their principal values run from 1.83 to 2.70 for Ag and from −1.48 to −0.49 for F."]}, "run_times": {"this_property": ["r²SCAN DFPT Γ-point phonons, permittivity and Born charges with their ground state (12 atoms, 5×5×5 k-mesh, further k-points of its own for the field's response): 22 s on 16 vCPUs (AMD EPYC)."]}}